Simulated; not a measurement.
{"formula": "Ba2MgFeO6", "space_group": "Fm-3m", "property": "magnetic ground state among collinear orders", "method": {"name": "r²SCAN+U (U = 2.5 eV on Fe)", "program": "dft", "known_error": "On oxides and halides with a U in our tests, it told rightly whether a magnet has a net moment or is an antiferromagnet in 158 of 184, missed measured ordered moments by 0.3 μB on average, and gave an order to 10 of 11 that really have none. Its competing phases and elements may have used any of our builds. Put on one zero, their energies agreed within 0.13 meV per atom in nine of ten, but about one magnetic run in fifty ended in another state."}, "notes": ["The moments are spins alone, and a site's is that within a sphere whose radius is about 0.4 of its atom's shortest bond."], "caution": "Some of these results are doubtful; see the notes after them.", "values": {"magnetic_order": "ferromagnetic", "kind_of_order_is_decided_in_this_method": true, "net_moment_μB_per_formula_unit": 4.0, "magnetisation_T": 0.37, "site_moments_μB": {"Fe": 2.56, "O": 0.18}, "spin_polarisation_at_fermi_level_percent": -100, "whole_band_gap_of_the_insulating_spin_eV": 1.03, "list_of_orders": [{"order": "parallel spins", "energy_meV_per_magnetic_atom": 0}, {"order": "spins opposed in 1/4 of the Fe–Fe pairs at 5.64 Å", "energy_meV_per_magnetic_atom": 23}, {"order": "spins opposed in half of the Fe–Fe pairs at 5.64 Å", "energy_meV_per_magnetic_atom": 53}, {"order": "spins opposed in 2/3 of the Fe–Fe pairs at 5.64 Å", "energy_meV_per_magnetic_atom": 71}]}, "structure": {"cell": {"a": 7.975}, "sites": [["Ba", "8c", 0.25, 0.25, 0.25], ["Mg", "4a", 0, 0, 0], ["Fe", "4b", 0.5, 0.5, 0.5], ["O", "24e", 0.2655, 0, 0]], "relaxed_in": "r²SCAN+U (U = 2.5 eV on Fe)", "starting_structure": "a calculated one from the Alexandria database"}, "ground_state": {"method": "r²SCAN+U", "program": "dft", "energy_above_hull_meV_per_atom": 100}, "notes_on_the_results": {"notes": ["By their coarse meshes of k-points, the list's energies can be several meV off.", "The polarisation is averaged over about 0.1 eV, and is negative since it favours the minority spin.", "This is the lowest state found from 12 collinear starts. The list's distances and energies, per Fe, are from rougher runs with fewer k-points, on the structure relaxed from parallel spins. With the two compared states relaxed and with the full k-points, the best other state of short period (spins opposed in half of the pairs at 5.64 Å) lies 43 meV per Fe higher. An order that turns over less often, as with two layers up and two down, or unevenly, as with one spin in four, lies closer to parallel spins, at +20 meV per Fe with the full k-points, but isn't counted as the best other state. The list leaves out the state without moments, which lies at +2451.", "The Fe ions lie on a symmetry axis and, by a rough count from the net moment, may have their d level partly filled. Uniform strains that split it led to no clearly lower state, but no run started from a Jahn–Teller distortion that alternates from ion to ion. So r²SCAN+U could have missed a gap that needs such a distortion, or an order of the orbitals or charges.", "The electrons with a U may settle in several states, and this is the lowest that a search found in this cell.", "It is a half-metal, with its gap in the majority spin.", "The crystal comes out as a metal with its U, which suits insulators: a U favours moments, and an order of charges or orbitals that would open a gap can be missed."]}}